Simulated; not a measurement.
{"formula": "CdMo6Se8", "space_group": "R-3", "property": "relaxed structure and formation energy", "method": {"name": "r²SCAN", "program": "dft", "known_error": "On compounds other than oxides and halides in our tests, it missed measured formation enthalpies by 0.06 eV per atom and volumes by 1.6% on average. Its competing phases and elements may have used any of our builds. Put on one zero, their energies agreed within 0.13 meV per atom in nine of ten, but about one magnetic run in fifty ended in another state."}, "notes": ["A learned potential took the relaxation's first steps, and DFT finished it. No distortion of lower symmetry was looked for, except any that an order of spins or orbitals brings, so the crystal may be unstable against one.", "The hull is built from a list of measured and predicted phases of these elements, in the same method. Most of those were relaxed by a learned potential and then loosely by DFT, which in a few left the potential's cell as it was.", "In our tests the cohesive energies of 22 transition metals missed by 0.4 eV per atom on average, and a compound carries its elements' errors in proportion.", "The states at the Fermi level are averaged over about 0.1 eV.", "A label such as Se1 counts that element's sites, in the structure's order.", "The formation energy is relative to hcp Cd, bcc Mo and trigonal Se.", "Our list of phases has no other structure of this formula, so none was compared."], "structure": {"cell": {"a": 9.798, "c": 11.373}, "sites": [["Cd", "3a", 0, 0, 0], ["Mo", "18f", 0.0163, 0.1658, 0.4028], ["Se", "6c", 0, 0, 0.2272], ["Se", "18f", 0.0091, 0.3804, 0.2548]], "relaxed_in": "r²SCAN", "before_relaxation": {"source": "a calculated one from the Materials Project", "space_group": "R-3", "cell": {"a": 9.787, "c": 11.515}, "sites": [["Cd", "3a", 0, 0, 0], ["Mo", "18f", 0.0165, 0.168, 0.4021], ["Se", "6c", 0, 0, 0.2291], ["Se", "18f", 0.0072, 0.3783, 0.2528]]}}, "values": {"formation_energy_eV_per_atom": -0.595, "energy_above_hull_meV_per_atom": 31, "cohesive_energy_eV_per_atom": 4.27, "band_gap_eV": 0.0, "states_at_fermi_level_per_eV_per_atom": 0.65, "unenhanced_sommerfeld_coefficient_mJ_per_K2_per_mol_of_atoms": 1.53, "density_g_per_cm3": 6.95, "volume_Å3_per_atom": 21.01, "magnetic_order": "none", "dimensions_of_bonding": 3, "is_polar": false, "nearest_neighbours_Å": {"Mo–Se": 2.53, "Cd–Se": 2.58}, "neighbours": {"Cd": "8 Se (2 at 2.58 and 6 at 3.27 Å, the nearest two 180° apart) [distorted CdSe₈ cube]", "Mo": "5 Se at 2.53 to 2.72 Å and 4 Mo (2 at 2.69 and 2 at 2.70 Å)", "Se1": "3 Mo at 2.53 Å and 1 Cd at 2.58 Å", "Se2": "4 Mo at 2.56 to 2.72 Å and 1 Cd at 3.27 Å"}, "lowest_mixture_of_other_formulas": [{"formula": "MoSe2", "space_group": "R3m", "share_of_atoms": 0.7, "formation_energy_eV_per_atom": -0.749, "structure_is_from": "the Materials Project"}, {"formula": "Mo", "share_of_atoms": 0.167}, {"formula": "CdSe", "space_group": "P6_3mc", "share_of_atoms": 0.133, "formation_energy_eV_per_atom": -0.765, "structure_is_from": "the Materials Project"}], "energy_above_that_mixture_meV_per_atom": 31}, "notes_on_the_results": {"notes": ["Through its 8 Se, Cd shares edges with 6 Mo, and corners with 18 Mo. Through its 5 Se, Mo shares edges with 1 Cd and 5 Mo, and corners with 3 Cd and 4 Mo (Mo–Se–Mo 127 to 132°).", "The relaxed crystal is itself among the listed phases, one from the Materials Project, and the Materials Project or the COD lists a sample in its space group.", "No lower state came from starting with parallel or opposed spins."]}, "run_times": {"relaxation_and_ground_state": ["r²SCAN single point, 3 runs (15 atoms): from 17 s (108 k-points, light settings) to 26 s (32 k-points, spin-polarised) on 4 vCPUs (AMD EPYC), summing to 61 s.", "r²SCAN single point, 9 runs: from 9 s to 33 s (both of those: 15 atoms, 108 k-points, spin-polarised, light settings) on 16 vCPUs (AMD EPYC), summing to 2.7 min.", "r²SCAN relaxation (15 atoms, 128 k-points, 7 steps): 20 s on 16 vCPUs (AMD EPYC).", "r²SCAN single point with band energies (15 atoms, 160 k-points, bands at 136 k-points): 17 s on 16 vCPUs (AMD EPYC).", "Together these used 57 vCPU-minutes."]}}